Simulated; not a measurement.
{"material": "antimonene on PtTe₂", "family": "stacked monolayers of unlike semiconductors", "design": {"first": "PtTe2", "second": "antimonene"}, "what": "The band offsets of one monolayer on another. The barrier for an electron is the second sheet's conduction edge less the first's, and for a hole the first's valence edge less the second's. Where a sheet's two faces are of different elements, the one named last faces the other sheet. A polar sheet's free structure may be given either way up. No sheet's stability was tested. Structures are Cartesian, in Å.", "method": "Each free sheet is relaxed in r²SCAN+rVV10 within its structure type, after a rough relaxation in PBEsol. Its band edges against the vacuum are HSE06's, with r²SCAN's shift by spin–orbit coupling. A slightly strained common cell, relaxed in r²SCAN+rVV10, adds the dipole that joining makes. It stands for a twisted or incommensurate stack, on which the spacing and binding depend. The sheets' mixing of states and screening of each other are left out, as are excitons, and an alloy is one ordered cell. All is in VASP, without spin polarisation.", "check_against_measurements": {"summary": "No barrier for electrons was scored against a measurement in this family. Five between dichalcogenides of Mo, W or Pt were missed by 0.07 eV on average (Baranowski 2017, Li 2021, Catanzaro 2023, Zhao 2024, Zhang 2025). The one that was found for another sheet, from MoS₂ into BN, is converted from two measurements for holes that disagree (Xing 2020, Huberich 2026), and the calculation is 1.3 eV under their mean. The barrier for holes failed its check, mostly through doubtful measurements that it missed by up to 2.8 eV, as from WSe₂ into SnS₂ (Zribi 2019). It was 0.4 to 0.5 eV too small into BN from three dichalcogenides (Ulstrup 2019, Sushko 2020, Magorrian 2022), and 0.4 too large from MoSe₂ into PbI₂ (Xiao 2020). From WS₂ into GaS it is 0.97 eV, against 0.58 for stoichiometric GaS and 0.92 for a sulphur-poor film (Lu 2021). The least change below is a guess from those misses. No binding energy was checked.", "properties": {"barrier for electrons": {"bar": "unchecked", "least_change_taken_as_resolved": "0.6 eV"}}, "failed": {"barrier for holes": "an error in a change of 1.12 eV, against a bar of 0.35 and 1.07 for predicting no change, mostly through three doubtful measurements among nine"}}, "caution": "Some of these results are doubtful; see the notes after them.", "first": {"name": "PtTe2", "formula": "PtTe2", "structure_type": "octahedra, like CdI₂", "edges_against_the_facing_vacuum_eV": {"r2SCAN": {"valence": -4.886, "conduction": -4.085}, "HSE06": {"valence": -4.987, "conduction": -3.945}, "HSE06_with_spin_orbit_shift": {"valence": -4.587, "conduction": -3.94}}, "edges_in_this_cell's_zone": ["Γ", "0.79 Å⁻¹ from Γ"], "gap_eV": 0.646, "least_direct_gap_eV": 1.376, "vacuum_rise_from_far_to_facing_side_eV": 0.0, "before_relaxing": {"symbols": ["Te", "Pt", "Te"], "cell": [[3.9182, 0.0, 0.0], [-1.9591, 3.393261, 0.0], [0.0, 0.0, 17.092035]], "positions": [[0.0, 2.262174, 7.0], [0.0, 0.0, 8.546017], [1.9591, 1.131087, 10.092035]]}, "relaxed": {"symbols": ["Te", "Pt", "Te"], "cell": [[3.96068, 0.0, 0.0], [-1.98034, 3.43005, 0.0], [0.0, 0.0, 16.809308]], "positions": [[-0.0, 2.2867, 7.0], [-0.0, 0.0, 8.404654], [1.98034, 1.14335, 9.809308]]}}, "second": {"name": "antimonene", "formula": "Sb", "structure_type": "a buckled honeycomb", "edges_against_the_facing_vacuum_eV": {"r2SCAN": {"valence": -5.048, "conduction": -3.543}, "HSE06": {"valence": -5.178, "conduction": -3.441}, "HSE06_with_spin_orbit_shift": {"valence": -4.907, "conduction": -3.442}}, "edges_in_this_cell's_zone": ["Γ", "0.59 Å⁻¹ from Γ"], "gap_eV": 1.466, "least_direct_gap_eV": 1.919, "vacuum_rise_from_far_to_facing_side_eV": -0.0, "before_relaxing": {"symbols": ["Sb", "Sb"], "cell": [[4.292, 0.0, 0.0], [-2.146, 3.716981, 0.0], [0.0, 0.0, 15.506512]], "positions": [[0.0, 0.0, 7.0], [0.0, 2.477987, 8.506512]]}, "relaxed": {"symbols": ["Sb", "Sb"], "cell": [[4.071427, 0.0, 0.0], [-2.035714, 3.525959, 0.0], [0.0, 0.0, 15.631252]], "positions": [[0.0, 0.0, 7.0], [0.0, 2.35064, 8.631252]]}}, "alignment": "type I, with both carriers lowest in PtTe₂", "barriers_from_first_into_second_eV": {"electron": 0.409, "hole": 0.411}, "stack": {"principal_strains": [[0.0141, 0.0141], [-0.0135, -0.0135]], "spacing_A": 3.753, "rigid_binding_meV_per_A2": 12.79, "rise_of_second_sheet_by_the_dipole_eV": -0.09, "before_relaxing": {"symbols": ["Te", "Pt", "Te", "Te", "Pt", "Te", "Te", "Pt", "Te", "Te", "Pt", "Te", "Te", "Pt", "Te", "Te", "Pt", "Te", "Te", "Pt", "Te", "Sb", "Sb", "Sb", "Sb", "Sb", "Sb", "Sb", "Sb", "Sb", "Sb", "Sb", "Sb", "Sb", "Sb"], "cell": [[10.626489, 0.0, 0.0], [5.313244, 9.202809, 0.0], [0.0, 0.0, 22.45456]], "positions": [[10.626489, 6.135206, 7.0], [12.903594, 6.573435, 8.404654], [11.385524, 8.326351, 9.809308], [7.590349, 3.505832, 7.0], [9.867454, 3.944061, 8.404654], [8.349384, 5.696977, 9.809308], [4.55421, 0.876458, 7.0], [6.831314, 1.314687, 8.404654], [5.313244, 3.067603, 9.809308], [6.831314, 7.449893, 7.0], [9.108419, 7.888122, 8.404654], [2.277105, 0.438229, 9.809308], [3.795175, 4.820519, 7.0], [6.072279, 5.258748, 8.404654], [4.554209, 7.011664, 9.809308], [11.385524, 2.191145, 7.0], [3.03614, 2.629374, 8.404654], [12.144559, 4.38229, 9.809308], [13.662629, 8.76458, 7.0], [0.0, 0.0, 8.404654], [9.108419, 1.752916, 9.809308], [12.454559, 8.058122, 15.45456], [10.936488, 6.305206, 13.823308], [11.695524, 4.114061, 15.45456], [10.177453, 2.361145, 13.823308], [8.659384, 6.743435, 15.45456], [7.141314, 4.990519, 13.823308], [7.900349, 2.799374, 15.45456], [6.382279, 1.046458, 13.823308], [4.864209, 5.428748, 15.45456], [3.346139, 3.675832, 13.823308], [4.105175, 1.484687, 15.45456], [7.900348, 8.93458, 13.823308], [0.31, 0.17, 15.45456], [14.731663, 7.619893, 13.823308]]}, "relaxed": {"symbols": ["Te", "Pt", "Te", "Te", "Pt", "Te", "Te", "Pt", "Te", "Te", "Pt", "Te", "Te", "Pt", "Te", "Te", "Pt", "Te", "Te", "Pt", "Te", "Sb", "Sb", "Sb", "Sb", "Sb", "Sb", "Sb", "Sb", "Sb", "Sb", "Sb", "Sb", "Sb", "Sb"], "cell": [[10.626489, 0.0, 0.0], [5.313244, 9.202809, 0.0], [0.0, 0.0, 22.178461]], "positions": [[10.624827, 6.133717, 7.013325], [12.901465, 6.571375, 8.390605], [11.385234, 8.330131, 9.771854], [7.594809, 3.498912, 7.000585], [9.867439, 3.942032, 8.390916], [8.357004, 5.70127, 9.765421], [4.550657, 0.880496, 7.0], [6.826671, 1.312992, 8.381556], [5.317894, 3.066303, 9.772002], [6.833487, 7.448546, 7.006983], [9.109436, 7.891122, 8.387163], [2.274271, 0.453584, 9.749211], [3.79893, 4.825677, 7.004748], [6.079037, 5.25446, 8.381823], [4.563366, 6.997842, 9.74926], [11.386833, 2.193723, 7.00842], [3.037492, 2.636382, 8.383749], [12.142777, 4.38023, 9.774716], [13.655811, 8.762213, 7.005296], [-0.003133, -0.000609, 8.382863], [9.091769, 1.746356, 9.761291], [12.437196, 8.060546, 15.172572], [10.935986, 6.301019, 13.506175], [11.702434, 4.122975, 15.175188], [10.1921, 2.370983, 13.518753], [8.665427, 6.72606, 15.175653], [7.132737, 4.988791, 13.513399], [7.901839, 2.797404, 15.16267], [6.38664, 1.046901, 13.502422], [4.857618, 5.425105, 15.168709], [3.341465, 3.676554, 13.505931], [4.11249, 1.48923, 15.163202], [7.905876, 8.919111, 13.532107], [0.312627, 0.1777, 15.178461], [14.721707, 7.631019, 13.533009]]}}, "notes_on_the_results": {"warnings": ["One barrier is too near zero for this method to settle the type of alignment."]}, "run_times": ["r²SCAN+rVV10 relaxation of a free sheet in VASP, on 8×8 k-points, 2 runs (2 to 3 atoms): 122 to 242 s each on 16 vCPUs (AMD EPYC).", "r²SCAN and HSE06 bands of a free sheet in VASP, on 12×12 k-points, 2 runs (2 to 3 atoms): 105 to 158 s each on 16 vCPUs (AMD EPYC, Intel Xeon).", "r²SCAN bands of a free sheet with spin–orbit coupling in VASP, on 24×24 k-points, 2 runs (2 to 3 atoms): 163 to 168 s each on 16 vCPUs (AMD EPYC, Intel Xeon).", "r²SCAN+rVV10 search for the stack's spacing in VASP, on 2×2 k-points (35 atoms): 1,424 s on 16 vCPUs (AMD EPYC).", "r²SCAN+rVV10 relaxation of the stack in VASP, on 2×2 k-points (35 atoms): 675 s on 16 vCPUs (AMD EPYC).", "r²SCAN+rVV10 energy and dipole of the stack in VASP, on 2×2 k-points (35 atoms): 341 s on 16 vCPUs (Intel Xeon).", "r²SCAN+rVV10 energy and dipole of the stack's lower sheet in VASP, on 2×2 k-points (21 atoms): 267 s on 16 vCPUs (AMD EPYC).", "r²SCAN+rVV10 energy and dipole of the stack's upper sheet in VASP, on 2×2 k-points (14 atoms): 214 s on 16 vCPUs (AMD EPYC)."]}